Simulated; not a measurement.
{"formula": "Sc2HfZn5", "space_group": "I4/mmm", "property": "electric field gradients and quadrupole couplings", "method": {"name": "r²SCAN", "program": "dft", "known_error": "In our tests on 74 crystals, none a known magnet or with a U, 83 quadrupole couplings lay typically 10% from the measured ones, but small ones can be far off, and in four salts with nearly degenerate d orbitals Fe's Mössbauer splittings were mostly 1.6 to 3 times too large."}, "notes": ["The gradients are for atoms at rest. Vzz is the tensor's principal value of largest size. A coupling is the size of eQVzz/h, for the isotope's tabulated quadrupole moment Q (Stone, IAEA, INDC(NDS)-0833, 2021). A site's number counts its element's sites in the structure's order.", "Spin–orbit coupling is left out, which can move the gradients at and beside Hf. In our tests it moved some heavy elements' by next to nothing, and Bi's in Bi₂Se₃ by over half.", "The gradients are those of the magnetic state, whose order, uneven filling of the orbitals or slight distortion can give a site a gradient or an asymmetry that the structure's symmetry forbids. Where it makes a site's atoms differ, the largest is given. An NQR line leaves out the hyperfine field of that order, which would split it."], "caution": "Some of these results are doubtful; see the notes after them.", "structure": {"cell": {"a": 4.512, "c": 13.309}, "sites": [["Sc", "4e", 0, 0, 0.2586], ["Hf", "2a", 0, 0, 0], ["Zn", "2b", 0, 0, 0.5], ["Zn", "8g", 0, 0.5, 0.1172]], "relaxed_in": "r²SCAN", "starting_structure": "a calculated one from the Alexandria database"}, "values": {"sites": {"Sc": {"Vzz_1e21_V_per_m2": -0.15, "asymmetry": 0.0, "Vzz_axis": "along c", "isotope": "45Sc", "quadrupole_coupling_size_MHz": 0.81, "highest_NQR_line_MHz": 0.174}, "Hf": {"Vzz_1e21_V_per_m2": -10.2, "asymmetry": 0.0, "isotope": "177Hf", "quadrupole_coupling_size_MHz": 834, "highest_NQR_line_MHz": 179}, "Zn1": {"Vzz_1e21_V_per_m2": 1.15, "asymmetry": 0.0, "isotope": "67Zn", "quadrupole_coupling_size_MHz": 3.4, "highest_NQR_line_MHz": 1.02}, "Zn2": {"Vzz_1e21_V_per_m2": 3.14, "asymmetry": 0.64, "isotope": "67Zn", "quadrupole_coupling_size_MHz": 9.26, "highest_NQR_line_MHz": 2.6}}}, "ground_state": {"method": "r²SCAN", "program": "dft", "energy_above_hull_meV_per_atom": 78, "magnetic_order": "ferromagnetic", "kind_of_order_is_decided_in_this_method": false}, "notes_on_the_results": {"notes": ["At Hf, Zn1 and Zn2, a coarser mesh of k-points may change the gradient by up to a quarter, or by 0.04 × 10²¹ V/m² where it is small.", "The remaining notes are on the crystal's structure and ground state.", "The magnetic order is undecided, since a rougher run with opposed spins, which are slight within the atomic spheres, ended near or below parallel spins and wasn't followed up. DFT often gives a metal weak moments that the real one lacks, so this one's may not be real."]}, "run_times": {"this_property": ["r²SCAN single point with electric field gradients, 2 runs (8 atoms, spin-polarised): 27 s (1,600 k-points) and 64 s (3,087 k-points) on 16 vCPUs (AMD EPYC)."]}}